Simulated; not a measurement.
{"formula": "Rb3Na3ZnF8", "space_group": "R-3m", "property": "orbital make-up of the electronic states", "method": {"name": "r²SCAN, with Löwdin's projections of the states", "program": "our DFT code", "known_error": "In our tests on 61 crystals, our DFT code and VASP agreed within 0.05 eV on a centre and 1 point on a share nine times in ten, but another choice of orbitals often changes a share by 10 to 60% of itself, and typically moves a centre by 0.1 eV, or by 0.3 for an early metal's d and 0.7 for a metal's p."}, "notes": ["Our DFT code projects the states on free atoms' orbitals, made orthogonal by Löwdin's method, and our own script averages over energy, so counts and shares are approximate.", "A shell's centre is the mean energy of the middle 80% of its filled states, over all its element's atoms, and its marks are the means around their 10% and 90% points. Its count includes its share of the bonds, so a formally empty shell has one too.", "What a shell has below the lowest energy that is counted, as in the 2s bands of N, O and F, is left out, so its count can be short.", "In our tests against measurement (in arXiv:1505.05245 and arXiv:2007.11150), r²SCAN put the d states of Zn and Cd 1.6 to 3.2 eV too high.", "Energies are from the valence-band top, and states are counted down to −12 eV, or −17 for Rb 4p and Zn 3d. A shell may have gaps between its marks, so its centre is a mean and needn't be a level. Weight in a distant band can pull a mark far out, and the centre too.", "The shares of the highest filled and the lowest empty state are means over any states that are degenerate with them. Those within 0.3 eV can differ, since a flatter band nearby can outweigh that state.", "These states are calculated without spin–orbit coupling, which would split Rb 4p.", "The remaining notes are on the crystal's structure and ground state.", "The gap of a halide in r²SCAN is typically 25 to 35% too narrow, by our tests."], "caution": "Some of these results are doubtful; see the notes after them.", "values": {"filled_shells": {"Rb 4p": {"electrons_per_atom": 6.0, "centre_eV": -8.26, "lower_mark_eV": -8.9, "upper_mark_eV": -7.8}, "Zn 3d": {"electrons_per_atom": 10.0, "centre_eV": -2.62, "lower_mark_eV": -3.6, "upper_mark_eV": -0.3}, "F 2p": {"electrons_per_atom": 5.8, "centre_eV": -1.44, "lower_mark_eV": -2.9, "upper_mark_eV": -0.8}}, "shares_within_0.3_eV_of_the_valence_band_top_percent": {"F 2p": 64, "Zn 3d": 34, "the rest": 1}, "shares_within_0.3_eV_of_the_conduction_band_bottom_percent": {"F 2p": 2, "the rest": 98}, "shares_of_the_highest_filled_state_percent": {"F 2p": 65, "Zn 3d": 33, "the rest": 1}, "shares_of_the_lowest_empty_state_percent": {"F 2p": 1, "the rest": 99}}, "structure": {"cell": {"a": 6.835, "c": 18.757}, "sites": [["Rb", "9d", 0.5, 0, 0.5], ["Na", "9e", 0.5, 0, 0], ["Zn", "3a", 0, 0, 0], ["F", "6c", 0, 0, 0.2678], ["F", "18h", 0.1467, 0.8533, 0.0599]], "relaxed_in": "r²SCAN", "starting_structure": "a calculated one from the Alexandria database"}, "ground_state": {"method": "r²SCAN", "program": "our DFT code", "energy_above_hull_meV_per_atom": 77, "magnetic_order": "none"}, "notes_on_the_results": {"notes": ["The highest energy at which Rb 4p holds most of the states is −7.71 eV, and the next band begins 4.10 eV above that.", "The rest of the states lies in shells that aren't named, such as most elements' outer s, or in no orbital, as between the atoms. At the conduction-band bottom it is so large that the named shells are a poor description. Most metals' empty p shells aren't projected on, so their neighbours' counts and shares take in part of that weight."]}, "run_times": {"this_property": ["Our DFT code, r²SCAN single point with density of states (15 atoms, 5×5×5 k-mesh, 10×10×10 k-mesh for the density of states): 17 s on 16 vCPUs (Intel Xeon)."]}}